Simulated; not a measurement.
{"material": "amorphous In₆₁Sn₃₉ oxide", "family": "amorphous oxide semiconductors", "design": {"base": "Sn", "second": "In", "second_percent": 61, "third": null, "third_percent": 0, "fourth": null, "fourth_percent": 0}, "nominal_atomic_percent": {"In": 22.63, "O": 62.89, "Sn": 14.47}, "method": "One cell of this glass, which learned potentials quenched from the melt and DFT then relaxed. One cell's values scatter about the glass's. Springs kept the hot anions from pairing. So fast a quench leaves more disorder than a real glass has, and the composition may really crystallise or unmix. VASP then calculated the cells in r²SCAN+rVV10 at one k-point, without spin. A cell counts as relaxed if no force is over 0.15 eV/Å. A learned potential proposes how the ions follow a strain or a field, and directions in which it slides are pinned. That can leave one cell's modulus a fifth too high. The moduli are Voigt's averages, an upper bound. Neighbours are counted within 1.32 times the cation's usual distance to its three nearest anions, and their means are over the cations. The mean bond length averages each kind of bond's median. The formation energy is from the elements' crystals and molecules, whose runs had their own cutoff and k-meshes, with no correction. The electrons' responses are plain r²SCAN's. The spectrum is of independent electrons on a finer mesh, with the empty bands raised by HSE06's shift. Tauc's line is fitted where α is 30,000 to 200,000 per cm, and no gap is given where it ends well below the cells' lowest transitions. The index is at 633 nm, from ε∞ in a finite field, with that spectrum's dispersion.", "check_against_measurements": {"summary": "Against measurements on dense films and bulk glasses of oxides and oxynitrides, this method's mean error, and its root-mean-square error in a change, were: density 1% low and 5% (45 cases); Young's modulus 18% low and 21% (29 cases); index 1% high and 3% (34 cases); dielectric constant κ 3% low and 37% (76 cases); Tauc gap 13% low and 23% (31 cases, and 1 with no value). Over amorphous materials of all sorts, they were 1% high and 2% for 50 bond lengths, and 1% high and 13% for 53 coordination numbers. No formation energy or thermal conductivity was compared.", "properties": {"density": {"bar": "met", "least_change_taken_as_resolved": "12%"}, "Young's modulus": {"bar": "missed, with an error in a change of 21% (23% among films), against a bar of 11% and 64% for predicting no change", "least_change_taken_as_resolved": "26%"}, "refractive index": {"bar": "missed, with an error in a change of 4.1% among films, against a bar of 3.5% and 19% for predicting no change", "least_change_taken_as_resolved": "7%"}, "dielectric constant κ": {"bar": "missed, with an error in a change of 37% (45% among films), against a bar of 15% and 90% for predicting no change", "least_change_taken_as_resolved": "57%"}, "mean bond length": {"bar": "missed, with an error in a change of 2.7% among films, against a bar of 2% and 22% for predicting no change", "least_change_taken_as_resolved": "4%"}, "mean coordination number": {"bar": "missed, with an error in a change of 13% (15% among films), against a bar of 10% and 69% for predicting no change", "least_change_taken_as_resolved": "17%"}}}, "atoms_in_the_cell": {"In": 22, "O": 61, "Sn": 14}, "density_g_per_cm3": 6.876, "youngs_modulus_gpa": 121.398, "mean_coordination": 5.778, "mean_bond_length_angstrom": 2.126, "formation_energy_ev_per_atom": -1.798, "bulk_modulus_gpa": 121.083, "shear_modulus_gpa": 45.539, "failures": [], "structure_from_the_learned_potential": {"cubic_cell_side_angstrom": 10.785, "positions_angstrom": {"In": [[10.678, 3.124, 0.481], [6.275, 5.891, 7.601], [2.777, 1.11, 9.593], [5.522, 9.653, 7.883], [1.03, 4.724, 3.26], [8.366, 4.557, 9.367], [2.941, 1.92, 1.903], [5.225, 7.062, 10.158], [8.209, 7.92, 9.922], [6.012, 2.492, 0.641], [3.361, 4.708, 6.999], [7.856, 0.165, 2.603], [9.947, 8.012, 2.985], [8.262, 0.751, 5.957], [8.165, 0.945, 9.735], [5.211, 10.674, 4.491], [4.939, 9.879, 1.004], [0.161, 1.801, 3.921], [3.311, 4.305, 10.228], [7.861, 8.364, 6.058], [6.846, 7.633, 2.577], [0.7, 7.317, 5.856]], "O": [[4.63, 1.42, 6.065], [1.907, 2.541, 0.125], [1.032, 8.836, 7.383], [0.273, 5.347, 7.13], [6.862, 2.942, 9.478], [6.677, 1.237, 4.067], [10.184, 3.159, 5.724], [5.331, 4.121, 6.721], [3.384, 10.672, 7.914], [7.06, 8.242, 8.17], [9.401, 9.852, 6.448], [0.446, 8.182, 1.186], [4.276, 3.599, 1.224], [3.599, 9.308, 4.886], [4.011, 2.664, 8.825], [1.372, 10.213, 9.778], [9.586, 6.435, 9.576], [1.939, 7.264, 9.661], [10.171, 3.581, 2.57], [2.702, 6.324, 5.792], [1.142, 1.252, 7.783], [10.378, 3.741, 9.163], [2.526, 5.97, 2.737], [6.351, 0.598, 8.565], [2.004, 4.416, 8.612], [6.134, 6.971, 5.861], [9.183, 9.615, 1.715], [10.628, 5.913, 4.377], [7.912, 4.623, 4.367], [9.955, 1.184, 0.158], [8.81, 6.561, 2.031], [4.405, 5.664, 8.742], [6.398, 5.651, 1.859], [4.32, 8.987, 9.836], [6.951, 6.064, 9.647], [4.883, 7.098, 3.461], [8.155, 8.482, 3.977], [7.007, 0.659, 0.696], [9.277, 1.221, 7.977], [7.177, 2.456, 6.307], [1.097, 0.265, 2.132], [3.895, 6.152, 0.641], [0.902, 8.475, 4.065], [3.091, 8.83, 1.741], [9.243, 0.775, 4.072], [4.678, 4.042, 4.061], [9.402, 7.062, 6.265], [2.197, 3.096, 6.276], [6.973, 3.099, 2.432], [1.515, 0.409, 4.943], [3.721, 0.443, 3.095], [8.066, 4.825, 7.331], [6.531, 10.024, 6.015], [9.463, 9.666, 9.661], [6.55, 8.321, 0.484], [1.207, 5.254, 0.376], [4.217, 0.959, 0.389], [6.068, 9.685, 2.751], [4.108, 8.147, 7.332], [8.712, 3.899, 0.471], [1.862, 2.871, 3.379]], "Sn": [[2.237, 9.843, 3.399], [2.126, 7.127, 1.04], [8.25, 4.66, 2.264], [4.531, 5.308, 2.528], [2.644, 8.823, 8.602], [0.494, 3.213, 7.424], [6.402, 3.19, 4.526], [10.533, 10.37, 8.002], [9.317, 5.095, 5.798], [2.702, 1.122, 6.344], [10.764, 10.15, 0.603], [4.276, 7.488, 5.345], [5.729, 2.366, 7.756], [0.578, 5.755, 9.225]]}}, "structure_relaxed_by_dft": {"cubic_cell_side_angstrom": 10.764, "positions_angstrom": {"In": [[10.66, 3.12, 0.488], [6.264, 5.874, 7.582], [2.772, 1.103, 9.576], [5.513, 9.63, 7.871], [1.023, 4.727, 3.245], [8.349, 4.549, 9.359], [2.941, 1.924, 1.9], [5.214, 7.051, 10.132], [8.197, 7.9, 9.927], [6.004, 2.497, 0.638], [3.345, 4.693, 6.977], [7.843, 0.18, 2.585], [9.925, 7.97, 2.972], [8.25, 0.75, 5.93], [8.155, 0.948, 9.707], [5.203, 10.646, 4.483], [4.943, 9.869, 0.998], [0.157, 1.807, 3.908], [3.319, 4.291, 10.201], [7.847, 8.339, 6.054], [6.826, 7.623, 2.569], [0.694, 7.307, 5.84]], "O": [[4.628, 1.425, 6.049], [1.906, 2.539, 0.122], [1.03, 8.816, 7.367], [0.286, 5.323, 7.105], [6.836, 2.948, 9.455], [6.668, 1.24, 4.067], [10.154, 3.141, 5.706], [5.32, 4.116, 6.694], [3.387, 10.645, 7.886], [7.054, 8.225, 8.165], [9.388, 9.829, 6.428], [0.453, 8.175, 1.186], [4.265, 3.599, 1.234], [3.581, 9.289, 4.885], [4.001, 2.65, 8.795], [1.377, 10.184, 9.765], [9.574, 6.422, 9.563], [1.935, 7.246, 9.639], [10.138, 3.577, 2.573], [2.681, 6.305, 5.771], [1.147, 1.24, 7.77], [10.353, 3.728, 9.152], [2.517, 5.979, 2.739], [6.36, 0.595, 8.536], [1.999, 4.389, 8.599], [6.121, 6.952, 5.842], [9.153, 9.581, 1.703], [10.583, 5.916, 4.348], [7.89, 4.619, 4.361], [9.929, 1.184, 0.17], [8.79, 6.546, 1.974], [4.394, 5.635, 8.73], [6.377, 5.64, 1.847], [4.31, 8.976, 9.814], [6.936, 6.047, 9.633], [4.871, 7.091, 3.458], [8.147, 8.419, 3.978], [6.99, 0.66, 0.687], [9.284, 1.236, 7.957], [7.179, 2.459, 6.3], [1.093, 0.273, 2.126], [3.886, 6.144, 0.637], [0.9, 8.456, 4.053], [3.093, 8.822, 1.736], [9.233, 0.76, 4.049], [4.659, 4.057, 4.067], [9.389, 7.046, 6.285], [2.182, 3.086, 6.254], [6.94, 3.095, 2.436], [1.5, 0.407, 4.935], [3.714, 0.455, 3.101], [8.054, 4.81, 7.321], [6.516, 9.994, 6.003], [9.451, 9.644, 9.632], [6.532, 8.312, 0.488], [1.186, 5.247, 0.393], [4.214, 0.965, 0.39], [6.065, 9.672, 2.752], [4.098, 8.109, 7.323], [8.672, 3.857, 0.477], [1.859, 2.878, 3.368]], "Sn": [[2.229, 9.826, 3.39], [2.126, 7.118, 1.039], [8.225, 4.652, 2.258], [4.514, 5.307, 2.524], [2.64, 8.807, 8.584], [0.48, 3.187, 7.412], [6.378, 3.19, 4.53], [10.514, 10.346, 7.98], [9.299, 5.084, 5.788], [2.701, 1.122, 6.322], [10.74, 10.13, 0.604], [4.258, 7.47, 5.337], [5.724, 2.362, 7.736], [0.582, 5.734, 9.206]]}}, "run_times": ["melt and quench on the learned potential PET-MAD-S 1.6 (with VASP's single points, to correct its pressure), 6 runs (97 atoms): 2,542 to 6,738 s each on 16 vCPUs (AMD EPYC, Intel Xeon).", "r²SCAN+rVV10 relaxation in VASP, 6 runs (97 atoms): 563 to 2,269 s each on 16 vCPUs (AMD EPYC).", "r²SCAN response to a field in VASP, 4 runs (97 atoms): 1,902 to 3,291 s each on 16 vCPUs (AMD EPYC, Intel Xeon).", "r²SCAN+rVV10 force constants in VASP, 4 runs (97 atoms): 699 to 1,350 s each on 16 vCPUs (AMD EPYC, Intel Xeon).", "r²SCAN+rVV10 elastic constants in VASP, 6 runs (97 atoms): 1,122 to 2,134 s each on 16 vCPUs (AMD EPYC, Intel Xeon).", "HSE06 levels in VASP, 4 runs (97 atoms): 196 to 470 s each on 16 vCPUs (AMD EPYC, Intel Xeon).", "r²SCAN optical spectrum in VASP, 4 runs (97 atoms): 1,245 to 1,926 s each on 16 vCPUs (AMD EPYC, Intel Xeon)."]}